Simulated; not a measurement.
{"formula": "ScZnSn", "space_group": "P6_3/mmc", "property": "Bader charges", "method": {"name": "r²SCAN, with Bader's analysis of the density", "program": "our DFT code", "known_error": "In our tests on over 100 crystals, our DFT code's and VASP's mean charges of an element differed by 0.01 e in the median, and by about 0.3 e at most, in perchlorates, where our DFT code's match a calculation with all the electrons."}, "notes": ["A Bader charge is not an oxidation state: in a salt it's usually smaller, and in an alloy it also counts how the atoms share the space.", "Our own script averages the atoms' charges, and gives any maximum of the density on a bond between two like atoms of a non-metal or metalloid to those atoms.", "Electrons between the atoms, as in an electride, count as an atom's unless the density has a maximum there.", "The values leave out spin–orbit coupling."], "structure": {"cell": {"a": 4.362, "c": 14.997}, "sites": [["Sc", "2a", 0, 0, 0], ["Sc", "2b", 0, 0, 0.25], ["Zn", "4f", "1/3", "2/3", 0.1631], ["Sn", "4f", "1/3", "2/3", 0.6102]], "relaxed_in": "r²SCAN", "starting_structure": "a calculated one from the Open Quantum Materials Database"}, "values": {"mean_charges_e": {"Sc": 1.48, "Zn": -0.43, "Sn": -1.06}, "mean_basin_volumes_Å3": {"Sc": 12.7, "Zn": 18.0, "Sn": 31.1}}, "ground_state": {"method": "r²SCAN", "program": "our DFT code", "energy_above_hull_meV_per_atom": 0, "magnetic_order": "none"}, "run_times": {"this_property": ["Our DFT code, r²SCAN single point with Bader charges (12 atoms, 576 k-points): 36 s on 4 vCPUs (AMD EPYC)."]}}